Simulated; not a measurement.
{"film": "amorphous In–Mg–Zn oxide (In:Mg:Zn = 3:1:2)", "defect": "one H in an oxygen vacancy", "series": "Single H atoms in oxygen vacancies in amorphous In–Mg–Zn oxide (In:Mg:Zn = 3:1:2), from site to site", "method": "Plane-wave PAW DFT in our DFT code, at the one k-point (¼, ¼, ¼) and at the film's own fixed lattice. r²SCAN found the structures, with the middle of a smooth cutoff at 330 eV in the searches and then at 540 eV. HSE06, DD-PBE0 and HISS are single points at those structures, at 510 eV. DD-PBE0 has 1/ε∞ = 0.265 of exact exchange, by the film's calculated ε∞, and HISS is a double range-separated hybrid. An even number of electrons was relaxed without spin, and then tested for a lower magnetic state in r²SCAN, but in the hybrids only at saddles with a narrow gap. \"HSE06, relaxed\" is no single point, but has each structure converged again in HSE06. At each charge DFT relaxed starting structures about the site, and for a full shell that stayed there a learned potential proposed more. The lowest form at the site was taken, which needn't be the lowest in the cell. Where hops were searched, it then settled, step by step, into any lower minimum that it reaches with its electrons kept, either over less than 0.2 eV or, if that minimum is no hop away, by a way no higher than its lowest hop. Values are for the settled form unless they say otherwise. Only forms with the H on metal were searched, and a hydroxyl beside trapped electrons may lie lower, as one did by 1.1 eV in r²SCAN in a cell of amorphous SnO₂. Further electrons count as the defect's if a metal within 4.2 Å of the H has a good share of them, so their trap may be a new bond beside it. Some starts at −1 moved metals, an O or the H by 1 to 3 Å to make room for one, and how fast such a form arises is unknown. The learned potential followed up only the first round of those starts, and only where that gave a new or lower form. A formation energy has the Fermi level at the conduction edge, counts O from ½O₂ and H from ½H₂ at rest, and has Kumagai and Oba's correction for a charge's images. A level (q/q′) is the Fermi level at which those charges tie. Levels are counted from the same method's conduction edge in the perfect cell, with its atoms at rest, so a negative one is in the gap and a positive one in the band. That edge is at Γ, from a 2×2×2 mesh. Electrons that spread over more than a quarter of the atoms are the band's, and give no value. Atoms' shares and charges, lengths and harmonic wavenumbers are r²SCAN's. A free energy adds the ideal gas and three modes for each atom that comes or goes, and no other change in the film's vibrations or edges. To see whether the glass itself had relaxed, each full shell's form was undone, with any missing O put back in the best of up to 25 holes. A form one hop away wasn't, and may include such a gain. It's the end of one of the lowest few hops, and others may end lower. A metal counts as bonded to O and to H within 2.65 and 2.45 Å for In, 2.65 and 2.45 Å for Mg and 2.5 and 2.25 Å for Zn. A bond to O is broken or made if it passes that by 0.15 Å on both sides. Coordinates are in Å from the O, the vacant site, the H or the middle of two H.", "film's_making": "The film is modelled by 6 cubic and periodic cells of 162 atoms, with no surface and no hydrogen of their own. They're fully oxidised (In at +3, Mg at +2, Zn at +2), so no cation dopes them, and they have no carriers. A learned potential cooled each from a melt, at 30 K/ps from 1,900 to 700 K, at no pressure. Its cations began mixed at random, and cells so small can't show whether they would separate. 1 more of this film's cells was dropped for beginning to crystallise. r²SCAN relaxed the cells to zero pressure, though a cube keeps a shear stress, mostly of 1 to 2 GPa, and aged them: it put a vacancy (neutral, and +2) or a proton at each O, or a hydride beside each metal atom, relaxed, undid that and relaxed again, and kept forms that were over 0.04 eV lower with no O–O or metal–metal bond. A wider search can still find lower ones. A sputtered or ALD film isn't made so, and its structure may differ.", "known_errors": "A random sample of defects was repeated, across some tens of amorphous oxides of In or Sn with various other cations. At the same structures, 34 r²SCAN levels differed in VASP by 0.03 eV, and 70 formation energies by 0.05 (root mean squares; 2 and 4% of the gap). From each method's conduction edge, 136 levels lay on average 0.53 eV higher in r²SCAN than in the RPA with G₀W₀'s edge, and 0.38 higher in HSE06 (20 and 14% of G₀W₀'s gap). DD-PBE0's and HISS's differed from the RPA's by 2 and 4% of it (root mean squares), though their gaps are 19 and 23% wider. None of those was a one-electron level, or that of a hydroxyl's own search. The following tests are of the same methods in amorphous In–Ga–Zn oxides, and not in this film. At 34 sites r²SCAN's search was repeated with twice the effort and another seed. Of their 60 forms, 49 kept their energy within 0.05 eV. Seven came out lower, by up to 0.4 eV (about 30% of r²SCAN's gap), and four higher, by up to 0.75. Forms in five compositions were relaxed again in cells eight times as large, in r²SCAN at the lower cutoff and with no new search. Some bare vacancies then gave their electrons to the band, and fell by 0.4 to 1.5 eV (30% of r²SCAN's gap or more), so the small cell can hold forms that a film wouldn't. They were all three neutral ones whose filled level lay within 0.3 eV of the conduction edge, three of 13 from there to 0.7, and seven of nine at +1 within 0.6, but none of 13 deeper forms. With electrons kept at the defect, 39 levels moved by 0.05 eV (root mean square; 4% of that gap), and 81 formation energies by 0.06, but 20 others, in which more than five atoms move over 0.5 Å, by 0.18 (15%). Those tests were made before starts that rearrange the film were added at −1. With about twice the starts, that form's energy then stayed within 0.05 eV at 11 of 16 sites, fell at two, by up to 0.7 eV (about half of r²SCAN's gap), and rose at three, by up to 0.5. In cells eight times as large, 20 forms with two electrons trapped beside one H were relaxed again too. Five of the nine whose filled level lay over r²SCAN's conduction edge or within 0.3 eV of it gave them to the band, but none of 11 deeper ones. With their electrons kept, their levels moved by 0.05 eV (root mean square; 3% of r²SCAN's gap).", "lab_check": "Nothing that this method gives for defects in this film has been checked against measurements. Against six measured amorphous oxides with Sn or Mg, HSE06's gaps were on average 31% too narrow, and HISS's and DD-PBE0's 12 and 15% off (root mean squares). What follows is of the same method in oxides of In, Ga and Zn alone. We found no measured thermodynamic level or formation energy of this defect in an amorphous film, so those and their trends with composition are unchecked. In crystalline ZnO, r²SCAN makes H on an O site a shallow donor, as is observed. Five of hydrogen's harmonic wavenumbers in crystalline ZnO and In₂O₃ were 5.3% from measured ones in r²SCAN (root mean square, with the stretches' anharmonicity taken out), which just misses our bar of 5%. This defect's two were 8% low and 5% high. HSE06's gap of amorphous InGaZnO₄ is 21% under measured ones, and DD-PBE0's and HISS's are 8 to 9% over.", "cell": {"atoms": "In36 Mg12 Zn24 O90", "side_Å": 12.83, "film's_density_g/cm³": 5.93}, "site": "cell 4, site 116 (In2Mg), an O that was chosen at random, apart from its cell's others, but its defect then led to a lower form of the cell, in which it needn't be a typical one", "that_O_in_the_perfect_film": {"its_metals_(and_how_many_O_each_has)": "Mg at 1.99 Å (4 O), In at 2.06 Å (4 O), In at 2.19 Å (5 O)", "Bader_charge_e": -1.38, "electron's_potential_energy_over_the_mean_at_O_eV": 0.69, "atoms_within_3.5_Å_xyz": "O 0.00 0.00 0.00; Mg -0.42 -1.79 0.75; In 1.28 0.20 -1.61; In -1.45 1.42 -0.85; O -0.23 1.25 -2.62; O -2.39 -1.89 0.54; O -2.14 2.06 0.96; Zn 0.97 0.51 3.09; O -2.81 0.12 -1.78; O 0.79 3.24 -0.20; O 3.04 1.06 -1.02; O 0.37 -3.34 -0.39; O -1.20 -1.81 -2.71"}, "cell's_gap_eV": {"r²SCAN": 1.16, "HSE06": 2.17, "DD-PBE0": 3.0, "HISS": 3.06, "HSE06, relaxed": 2.23}, "calculated_static_permittivity_in_the_correction": 13.3, "charges": [{"charge": "+1", "starting_structures": "30", "hydrogen_is": "H on metal", "hydrogen": [{"nearest_O_Å": 3.1, "its_metals": "In at 1.81 Å (3 O), Mg at 2.06 Å (3 O)", "Bader_charge_e": -0.53}], "from_the_chosen_site_Å": 0.53, "film's_change": {"furthest_move": "In by 0.78 Å", "move_over_0.5_Å": "1 In and 1 Zn", "bonds_made": "2 Zn–O"}, "atoms_within_3.5_Å_xyz": "H 0.00 0.00 0.00; In 0.76 0.53 -1.55; Mg -0.76 -1.72 0.84; O -0.73 1.59 -2.56; O 2.58 1.39 -1.04; O -0.02 -3.12 -0.39; O -2.70 -1.50 0.56; O 1.84 -2.18 1.46; O 1.35 -1.04 -2.80; O -1.56 -1.49 -2.60; O 2.30 0.71 2.38; Zn 0.61 0.90 3.23; In -2.38 2.16 -1.28; O -2.48 2.32 0.76", "H's_wavenumbers_cm⁻¹": [1531, 659, 535], "formation_energy_eV": {"r²SCAN": 2.41, "HSE06": 2.39, "DD-PBE0": 2.74, "HISS": 2.88, "HSE06, relaxed": 2.43}, "of_which_the_images'_correction_in_r²SCAN_eV": 0.09, "to_add_for_a_free_energy_eV": {"for its H, against 0.05 bar of H₂": {"100 °C": 0.28}, "note": "Those two gases can't be in equilibrium together. In H₂, water sets a far lower potential for O, which wasn't calculated."}}, {"charge": "0", "starting_structures": "5, of which 3 gave electrons to the conduction band", "hydrogen_is": "H on metal", "hydrogen": [{"nearest_O_Å": 2.71, "its_metals": "Zn at 1.61 Å (2 O), Mg at 2.10 Å (4 O), In at 2.30 Å (3 O)", "Bader_charge_e": -0.51}], "from_the_chosen_site_Å": 1.22, "film's_change": {"furthest_move": "O by 2.24 Å", "move_over_0.5_Å": "25 O, 7 In and 4 Zn", "bonds_broken": "13 In–O and 10 Zn–O", "bonds_made": "11 In–O, 2 Mg–O and 9 Zn–O"}, "trapped_electrons'_Kohn–Sham_level_eV": {"r²SCAN": -0.66, "HSE06": -1.24, "DD-PBE0": -2.01, "HISS": -1.84, "HSE06, relaxed": -1.17}, "formation_energy_eV": {"r²SCAN": 4.36, "HSE06": 4.13, "DD-PBE0": 4.14, "HISS": 4.33, "HSE06, relaxed": 4.12}}, {"charge": "−1", "starting_structures": "81, of which 47 gave electrons to the conduction band, 1 trapped their charge elsewhere in the film and 12 were passed over, as undoing such a form left the glass itself lower", "hydrogen_is": "H on metal", "hydrogen": [{"nearest_O_Å": 2.683, "its_metals": "Zn at 1.56 Å (2 O), Mg at 2.05 Å (4 O)", "Bader_charge_e": -0.5}], "from_the_chosen_site_Å": 1.66, "film's_change": {"furthest_move": "O by 2.31 Å", "move_over_0.5_Å": "24 O, 7 In and 4 Zn", "bonds_broken": "14 In–O and 10 Zn–O", "bonds_made": "12 In–O, 2 Mg–O and 9 Zn–O"}, "H's_wavenumbers_cm⁻¹": [1799, 740, 399], "trapped_electrons'_Kohn–Sham_level_eV": {"r²SCAN": -0.67, "HSE06": -1.3, "DD-PBE0": -2.07, "HISS": -1.87, "HSE06, relaxed": -1.33}, "formation_energy_eV": {"r²SCAN": 4.02, "HSE06": 3.5, "DD-PBE0": 3.15, "HISS": 3.29, "HSE06, relaxed": 3.48}, "of_which_the_images'_correction_in_r²SCAN_eV": -0.02, "to_add_for_a_free_energy_eV": {"note": "Those two gases can't be in equilibrium together. In H₂, water sets a far lower potential for O, which wasn't calculated."}}], "stable_charge_at_the_conduction_edge,_before_any_hop": {"r²SCAN": "+1", "HSE06": "+1", "DD-PBE0": "+1", "HISS": "+1", "HSE06, relaxed": "+1"}, "those_methods_agree_on_it": true, "notes": ["Adding this defect and undoing it lowered the cell by 0.83 eV in r²SCAN, so the search began again from the lower cell, in which the chosen O may have moved, and all values are counted from that.", "At charge −1, the film doesn't go back once the defect is undone, but in r²SCAN stays 0.76 eV over where it began."], "note_on_the_runs": "A run of rough relaxations has up to four, with the time of all and the steps of the longest.", "run_times": ["rough r²SCAN relaxations of a search, in our DFT code, 143 runs (162 atoms): 65 to 3,220 s each on 4 vCPUs (AMD EPYC, Intel Xeon).", "relaxations with a learned potential, and not DFT, 8 runs (162 atoms): 5 to 8 s each on one shared H100.", "r²SCAN relaxation and single point, in our DFT code, 7 runs (162 atoms): 148 to 513 s each on 8 vCPUs (AMD EPYC, Intel Xeon).", "single points in HSE06, DD-PBE0, HISS, with the search for lower states, in our DFT code, 4 runs (162 atoms): 38 to 173 s each on one H100.", "HSE06 relaxation and single point, in our DFT code, 4 runs (162 atoms): 24 to 63 s each on one H100.", "r²SCAN force constants by finite differences, in our DFT code, 3 runs (162 atoms): 140 to 241 s each on 8 vCPUs (AMD EPYC, Intel Xeon).", "the molecule O₂ in each method, in our DFT code (2 atoms): 48 s on one H200.", "the molecule H₂ in each method, in our DFT code (2 atoms): 104 s on one H200.", "single points in r²SCAN, HSE06, DD-PBE0, HISS, with the search for lower states, in our DFT code (162 atoms): 129 s on one H100.", "single points in HSE06, with the search for lower states, in our DFT code (162 atoms): 38 s on one H100."]}